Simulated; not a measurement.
{"formula": "Rh3IrCu", "space_group": "P-1", "property": "Bader charges", "method": {"name": "r²SCAN, with Bader's analysis of the density", "program": "our DFT code", "known_error": "In our tests on over 100 crystals, our DFT code's and VASP's mean charges of an element differed by 0.01 e in the median, and by about 0.3 e at most, in perchlorates, where our DFT code's match a calculation with all the electrons."}, "notes": ["A Bader charge is not an oxidation state: in a salt it's usually smaller, and in an alloy it also counts how the atoms share the space.", "Our own script averages the atoms' charges, and gives any maximum of the density on a bond between two like atoms of a non-metal or metalloid to those atoms.", "Electrons between the atoms, as in an electride, count as an atom's unless the density has a maximum there.", "The values leave out spin–orbit coupling."], "structure": {"cell": {"a": 4.618, "b": 5.345, "c": 5.982, "alpha": 103.05, "beta": 97.22, "gamma": 106.76}, "sites": [["Rh", "2i", 0.0021, 0.2533, 0.003], ["Rh", "2i", 0.2012, 0.6469, 0.3987], ["Rh", "2i", 0.399, 0.0457, 0.7972], ["Ir", "2i", 0.1915, 0.1439, 0.3975], ["Cu", "2i", 0.4029, 0.5484, 0.8019]], "relaxed_in": "r²SCAN", "starting_structure": "a calculated one from the Alexandria database"}, "values": {"mean_charges_e": {"Rh": -0.03, "Ir": -0.17, "Cu": 0.26}, "mean_basin_volumes_Å3": {"Rh": 13.9, "Ir": 15.3, "Cu": 10.5}}, "ground_state": {"method": "r²SCAN", "program": "our DFT code", "energy_above_hull_meV_per_atom": 47, "magnetic_order": "none"}, "run_times": {"this_property": ["Our DFT code, r²SCAN single point with Bader charges (10 atoms, 693 k-points): 88 s on 16 vCPUs (Intel Xeon)."]}}